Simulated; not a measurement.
{"film": "amorphous InGaZnO₄", "defect": "a doubly ionised oxygen vacancy", "series": "Oxygen vacancies in whole cells of amorphous In–Ga–Zn oxides, from film to film", "method": "Plane-wave PAW DFT in our DFT code, at the one k-point (¼, ¼, ¼) and at the film's own fixed lattice. r²SCAN found the structures, with the middle of a smooth cutoff at 330 eV in the searches and then at 540 eV. HSE06, DD-PBE0 and HISS are single points at those structures, at 510 eV. DD-PBE0 has 1/ε∞ = 0.276 of exact exchange, by the film's calculated ε∞, and HISS is a double range-separated hybrid. An even number of electrons was relaxed without spin, and then tested for a lower magnetic state in r²SCAN, but not in the hybrids. \"HSE06, relaxed\" has each structure converged again in HSE06. The search alone was at the k-point (½, ½, ½). A site is named by the metals about its O in the perfect film. A vacancy's site is the O's place that is left over when all O are matched to those by the least movement. The vacancy was relaxed at every O, and again with each near O halfway into it. Further starts came from a learned potential, which relaxed nine hard shakes at every O, and annealed the 16 lowest sites for 16 ps at up to 900 K. The neutral vacancy was relaxed at every O and about the lowest ionised forms, with metals drawn together, but had no anneal of its own, which may raise the level. A neutral form counts only if it keeps its electrons, though one that gives them to the conduction band may lie lower. A minimum or a hop wasn't kept if its atoms that move over 0.5 Å (16 or more, for a neutral form) form a chain across the cell, and so join their own images. A glass can relax for good when it's disturbed. So at low or limiting minima the defect was undone and the film relaxed, and any gain of over 0.05 eV was added back there, and at each minimum that is nearer to that film than to the first. That test can miss a gain, so a low site may still owe some of its depth to one. It can also find a gain that a form hadn't taken, which puts that form too high. A vacancy's O was put back in its own place and in other holes, 24 of them for the lowest sites. A minimum's chain across the cell was counted from the first film. But once the search had ended, up to two refused minima of charge +2 were tested further, if they lay over 0.05 eV under the lowest and had no chain as counted from a film that had relaxed for good. Each was kept if it stayed that low after more tests for a gain, and also after allowing for its change against plain vacancies in a cell four times as large. A gain that those tests found was also added back at any kept minimum that is nearer to its film than to every earlier one. The table's energies are r²SCAN single points at 540 eV on the search's structures. An O's lowest minimum may also be one that the search for hops came upon, and the low sites were searched hardest. The cell's lowest were relaxed again at 540 eV. A linear fit of ours, of the hybrids' energies to interatomic distances, then picked any further minima of charge +2 that a hybrid might put under the lowest, and up to three of those were converged too. One was passed over if it lay in another relaxed film, or if its own or a neighbour's undoing showed a gain in r²SCAN, or by that fit one of over half its depth in a hybrid. No value is the fit's. A formation energy has the Fermi level at the same method's conduction edge, with the atoms at rest, counts O from ½O₂ and H from ½H₂, and has Kumagai and Oba's correction for a charge's images, as the mean over the cell's converged structures at that charge. The level is the Fermi level at which the lowest forms that were found at the two charges tie, wherever they lie in the cell. It's counted from that edge, so one in the gap is negative. Lengths, charges and harmonic wavenumbers are r²SCAN's. In, Ga and Zn count as bonded to O within 2.65, 2.35 and 2.5 Å, and to H within 2.45, 2.2 and 2.25. A bond to O is broken or made if it passes that by 0.15 Å on both sides.", "film's_making": "The film is modelled by 8 cubic, periodic and stoichiometric cells of 168 atoms, with no surface and no hydrogen of their own. A learned potential cooled each from a melt, at 10 K/ps from 1,900 to 700 K, at no pressure. r²SCAN relaxed the cells to zero pressure, though a cube keeps a shear stress of about 1 GPa, and aged them: it put a vacancy (neutral, and +2) or a proton at each O, or a hydride beside each metal atom, relaxed, undid that and relaxed again, and kept any form that was over 0.04 eV lower with no O–O or metal–metal bond. A wider search can still find lower ones. A sputtered or ALD film isn't made so, and its structure may differ.", "known_errors": "In six cells of different compositions, r²SCAN's search for the ionised vacancy went on with more starts at every O, about 65% more hops and a longer anneal at 1,000 K, which lowered the lowest site in two, by 0.05 and 0.15 eV (2 and 10% of the long-range barrier). None of those cells was of lowered density. A minimum that is nearer to several relaxed films than to the first takes the greatest of their gains, which may be too much. At the search's own sites every method takes r²SCAN's gain, which the lowest has in about a third of the cells. Some of a site's depth in a hybrid may be a gain of the film's that r²SCAN lacks. The remaining tests were of defects at single sites in such films. Forms in five compositions were relaxed again in cells eight times as large, in r²SCAN at the lower cutoff and with no new search. Some bare vacancies then gave their electrons to the band, and fell by 0.4 to 1.5 eV (30% of r²SCAN's gap or more), so the small cell can hold forms that a film wouldn't. They were all three neutral ones whose filled level lay within 0.3 eV of the conduction edge, three of 13 from there to 0.7, and seven of nine at +1 within 0.6, but none of 13 deeper forms. With electrons kept at the defect, 39 levels moved by 0.05 eV (root mean square; 4% of that gap), and 81 formation energies by 0.06, but 20 others, in which more than five atoms move over 0.5 Å, by 0.18 (15%). At the same structures, 16 r²SCAN levels differed in VASP by 0.04 eV, and 40 formation energies by 0.07 (root mean squares; 3 and 5% of the gap). From each method's conduction edge, 29 levels lay on average 0.57 eV higher in r²SCAN than in the RPA with G₀W₀'s edge, and 0.40 higher in HSE06 (19 and 14% of G₀W₀'s gap). DD-PBE0's and HISS's differed from the RPA's by 2 and 5% of it (root mean squares), though their gaps are 17% wider.", "lab_check": "We found no measured thermodynamic level or formation energy of this defect in an amorphous film, so those and their trends with composition are unchecked. In crystalline ZnO, each method makes the vacancy deep, with no stable +1 charge, as is observed. Its filled level's depth there was 32% (1.0 eV) less than its absorption peak's energy in HSE06, which misses our bar of 0.8 eV, and 9 to 11% less in DD-PBE0 and HISS. With no bar set, 53 neutral vacancies' filled levels in amorphous InGaZnO₄ were compared with the mean optical depths of states in two sorts of transistor, which were put down to vacancies only by comparison with DFT. On average HSE06's were 17 and 31% too shallow, DD-PBE0's 36 and 13% too deep, and HISS's within 15%. HSE06's gap of amorphous InGaZnO₄ is 21% under measured ones, and DD-PBE0's and HISS's are 8 to 9% over.", "cell": {"name": "cell 2", "atoms": "In24 Ga24 Zn24 O96", "side_Å": 12.93, "film's_density_g/cm³": 5.84, "defects_per_cm³": "5e+20"}, "table_in_r²SCAN": {"columns": "the O that was taken out and its metals; after a plain relaxation, the O whose place is vacant, the furthest move of an atom in Å and the energy; and the energy of the lowest minimum that was found with the first O's place vacant. Energies are in eV, over the table's lowest.", "rows": ["72 In2GaZn 72 1.1 2.23 2.23", "73 InGa2 73 0.8 2.40 2.19", "74 In3Zn 74 1.1 1.55 1.55", "75 In2GaZn 75 0.6 1.14 1.07", "76 InGaZn 76 1.0 2.63 2.63", "77 GaZn2 77 1.1 2.42 2.42", "78 In2Zn2 78 0.8 2.19 2.19", "79 InGaZn2 79 1.0 1.08 1.06", "80 InGaZn2 80 1.4 1.37 1.37", "81 In2GaZn 81 0.7 2.18 1.60", "82 InGaZn 101 1.8 0.58 none", "83 InGaZn2 83 1.1 1.98 1.70", "84 InGaZn2 84 1.3 1.95 1.37", "85 In2Ga 85 0.7 2.07 2.00", "86 InGa2 86 0.9 2.05 2.05", "87 InGaZn 132 1.9 1.77 3.20", "88 In4 134 2.4 0.61 none", "89 Ga2Zn 89 1.1 1.10 0.43", "90 In3Ga 90 1.1 2.20 2.20", "91 In2Ga2 91 0.8 1.84 1.73", "92 GaZn2 92 0.8 2.68 2.68", "93 In2GaZn 93 0.8 2.40 2.40", "94 In3 94 0.6 2.50 2.50", "95 Ga2Zn 95 1.1 2.12 2.12", "96 InGa2 96 1.2 1.41 1.41", "97 Ga2Zn 97 1.6 1.94 1.59", "98 InGaZn2 98 0.9 2.08 2.08", "99 Zn4 99 1.2 2.44 2.38", "100 InGaZn 100 1.0 1.90 1.20", "101 InGaZn 101 1.1 0.58 0.37", "102 Ga3 102 1.4 0.87 0.22", "103 InGa2 103 0.9 3.03 3.03", "104 In2GaZn 104 0.5 1.42 0.48", "105 InGa2Zn 105 0.7 3.05 3.05", "106 InGaZn 106 1.4 0.61 0.61", "107 InGaZn 107 0.9 0.96 0.35", "108 InGaZn2 108 0.9 1.09 1.09", "109 Zn4 109 0.9 1.49 1.48", "110 In2Ga 110 1.0 2.10 2.10", "111 Ga2Zn 111 1.0 0.66 0.33", "112 In2GaZn 112 1.1 2.47 2.46", "113 Ga2Zn 113 1.5 2.51 2.51", "114 GaZn2 114 1.4 1.35 1.35", "115 InGaZn2 115 1.6 0.89 0.89", "116 In2Zn 116 1.1 1.34 1.08", "117 In2Zn 117 1.0 1.06 1.06", "118 In2GaZn 156 2.1 1.70 2.97", "119 In2Zn 119 1.3 0.70 0.69", "120 In2Ga2 120 0.8 3.17 3.17", "121 InGaZn 121 0.9 2.78 2.65", "122 In2Ga 122 1.2 1.98 1.82", "123 Ga2Zn 123 0.9 2.12 2.11", "124 In3Ga 124 0.7 1.60 1.54", "125 InGa2 125 0.6 1.13 1.03", "126 InGaZn 126 0.8 0.71 0.70", "127 In3 127 0.7 1.82 1.72", "128 InGa2 128 0.7 1.66 1.18", "129 In3Ga2 129 0.5 2.65 2.65", "130 In3Zn 130 0.6 1.79 1.28", "131 In2GaZn 131 1.1 2.92 2.92", "132 Ga2Zn 132 0.8 0.00 0.00", "133 InGaZn 133 1.3 1.88 1.88", "134 In3Zn 134 1.4 0.60 0.45", "135 Ga2Zn2 126 2.2 0.71 0.74", "136 GaZn2 136 1.7 1.30 0.64", "137 In2GaZn 117 2.4 1.06 none", "138 GaZn3 132 2.8 0.00 none", "139 InGaZn2 139 0.8 2.35 0.59", "140 In2Zn2 140 0.9 1.47 1.32", "141 In2GaZn 132 2.5 0.00 0.66", "142 In3Zn 142 0.7 2.29 2.16", "143 In3Zn 143 0.6 2.01 2.01", "144 In2Ga 132 2.3 0.76 none", "145 InGaZn 145 0.6 1.73 0.96", "146 InZn3 102 3.3 0.87 2.34", "147 Ga3Zn 147 1.0 1.21 0.54", "148 In2GaZn 148 0.8 1.92 1.85", "149 In2Ga 149 0.8 2.79 2.69", "150 InGaZn2 108 2.3 1.09 none", "151 Ga3 151 1.3 1.51 1.21", "152 In2Ga 152 0.9 1.28 1.28", "153 Ga2Zn 126 2.4 0.70 0.83", "154 In2GaZn 154 1.2 1.97 1.97", "155 InGa2 155 0.9 2.23 1.84", "156 InGaZn2 156 1.0 1.70 1.70", "157 In3 157 0.8 2.34 2.29", "158 In2Zn 158 1.0 1.76 1.20", "159 GaZn2 159 1.3 0.54 0.13", "160 InGa2Zn 160 0.8 1.86 1.16", "161 In3Zn 143 1.5 2.25 1.71", "162 InGaZn 162 0.7 2.18 1.56", "163 Ga2Zn 163 0.9 1.79 1.71", "164 InGaZn 164 0.9 1.11 1.09", "165 In4 165 0.9 2.42 1.97", "166 InGaZn2 166 1.9 1.98 1.51", "167 In2Zn 167 0.8 1.84 1.84"], "after_a_plain_relaxation": {"mean_eV": 1.67, "standard_deviation_eV": 0.73, "mean_by_metals_eV": {"In2Zn": "1.34 at 5 sites", "Ga2Zn": "1.44 at 9 sites", "InGaZn": "1.49 at 13 sites", "InGaZn2": "1.60 at 11 sites", "GaZn2": "1.66 at 5 sites", "In3Zn": "1.75 at 6 sites", "In2GaZn": "1.78 at 12 sites", "In2Ga": "1.83 at 6 sites", "InGa2": "1.99 at 7 sites", "In3": "2.22 at 3 sites"}}}, "cell's_gap_eV": {"r²SCAN": 1.43, "HSE06": 2.58, "DD-PBE0": 3.53, "HISS": 3.49, "HSE06, relaxed": 2.64}, "lowest_at_charge_+2": [{"site": "O 132 (Ga2Zn)", "its_metals_in_the_perfect_film_(and_how_many_O_each_has)": "Ga at 1.82 Å (4 O), Ga at 1.98 Å (5 O), Zn at 2.00 Å (4 O)", "film's_change": {"furthest_move": "Ga by 0.80 Å", "move_over_0.5_Å": "1 Ga, 1 O and 1 Zn", "bonds_made": "2 Ga–O and 2 Zn–O"}, "atoms_within_3.5_Å_xyz": "O -0.63 -1.79 -0.62; Ga -0.95 -0.47 -1.88; Zn 0.73 -1.95 0.77; O 1.41 2.16 -0.03; Ga 0.01 2.32 1.22; O -2.26 0.69 -1.19; O 0.45 0.34 -2.73; O -0.10 1.08 2.58; O 2.47 -0.66 1.41; Zn 1.89 1.29 -1.91; O -1.72 2.64 0.61; In -3.04 0.80 0.80; O -2.59 -0.85 1.89; Zn -1.07 -0.80 3.09; O -0.02 -2.30 2.53; Zn 1.63 0.14 3.02", "formation_energy_eV": {"r²SCAN": 1.93, "HSE06": 2.26, "DD-PBE0": 3.12, "HISS": 3.37, "HSE06, relaxed": 2.31}}, {"site": "O 132 (Ga2Zn)", "its_metals_in_the_perfect_film_(and_how_many_O_each_has)": "Ga at 1.82 Å (4 O), Ga at 1.98 Å (5 O), Zn at 2.00 Å (4 O)", "film's_change": {"furthest_move": "Ga by 0.81 Å", "move_over_0.5_Å": "1 Ga, 1 Zn and 1 O", "bonds_broken": "1 Zn–O", "bonds_made": "1 Ga–O and 2 Zn–O"}, "atoms_within_3.5_Å_xyz": "O -0.59 -1.83 -0.59; Ga -0.93 -0.49 -1.84; Zn 0.77 -1.98 0.81; O 1.38 2.16 -0.01; O -2.25 0.68 -1.17; Ga -0.01 2.33 1.24; O 0.45 0.33 -2.70; O -0.09 1.08 2.60; O 2.44 -0.68 1.45; Zn 1.88 1.31 -1.89; O -1.74 2.64 0.64; In -3.06 0.80 0.82; O -2.58 -0.86 1.88; Zn -1.07 -0.79 3.09; O -0.03 -2.30 2.55; Zn 1.63 0.14 3.08", "formation_energy_eV": {"r²SCAN": 1.93, "HSE06": 2.23, "DD-PBE0": 3.07, "HISS": 3.26, "HSE06, relaxed": 2.22}}, {"site": "O 159 (GaZn2)", "its_metals_in_the_perfect_film_(and_how_many_O_each_has)": "Ga at 1.84 Å (4 O), Zn at 1.95 Å (4 O), Zn at 1.97 Å (4 O)", "film's_change": {"furthest_move": "O by 1.51 Å", "move_over_0.5_Å": "6 O, 2 Ga, 4 Zn and 2 In", "bonds_broken": "4 In–O, 1 Ga–O and 3 Zn–O", "bonds_made": "1 In–O, 3 Ga–O and 5 Zn–O"}, "atoms_within_3.5_Å_xyz": "Zn -1.41 -0.33 -1.05; O -0.56 -1.72 0.11; O -1.01 1.47 -0.80; Ga 1.26 -1.50 0.11; O 1.82 -0.42 -1.31; Zn -0.35 2.31 0.81; O 1.51 -1.34 1.91; O 1.05 2.03 2.33; O -1.43 -0.16 2.97; In -1.30 -2.10 2.20; Zn 1.78 0.33 2.78; O -0.99 0.17 -3.17; O -2.78 -1.74 -1.04; In 1.05 -0.10 -3.28", "formation_energy_eV": {"r²SCAN": 2.06, "HSE06": 2.23, "DD-PBE0": 3.06, "HISS": 3.12, "HSE06, relaxed": 2.28}}], "lowest_at_charge_0,_from_214_starts": [{"site": "O 158 (In2Zn)", "trapped_electrons": {"of_the_highest_filled_level": "In with 3 O has 23% (and gains 0.74 e), Zn with 4 O has 17% (and gains 0.35 e)", "closest_of_those_metals": "In–Zn at 2.62 Å, against 3.29 in the perfect film"}, "film's_change": {"furthest_move": "In by 0.73 Å", "move_over_0.5_Å": "2 In and 1 O", "bonds_broken": "2 In–O", "bonds_made": "1 Ga–O"}, "atoms_within_3.5_Å_xyz": "In -0.99 0.65 -0.96; Zn 1.14 1.37 0.38; In 0.59 -2.25 -0.53; O -1.02 -1.44 -1.62; O -0.22 -2.11 1.38; O -2.20 0.60 1.57; O 2.49 0.09 1.39; Ga -1.56 -1.01 2.18; O 1.88 -1.44 -1.97; O 2.42 1.37 -1.38; O 0.23 1.53 -2.76; Ga 1.95 0.23 -2.82; O -3.02 0.93 -1.44", "formation_energy_eV": {"r²SCAN": 2.94, "HSE06": 2.74, "DD-PBE0": 2.8, "HISS": 3.19, "HSE06, relaxed": 2.7}}, {"site": "O 158 (In2Zn)", "trapped_electrons": {"of_the_highest_filled_level": "In with 3 O has 23% (and gains 0.72 e), Zn with 4 O has 18% (and gains 0.37 e)", "closest_of_those_metals": "In–Zn at 2.61 Å, against 3.29 in the perfect film"}, "film's_change": {"furthest_move": "In by 0.62 Å", "move_over_0.5_Å": "1 In and 1 Zn", "bonds_broken": "2 In–O", "bonds_made": "1 Zn–O"}, "atoms_within_3.5_Å_xyz": "In -0.96 0.65 -1.11; Zn 1.11 1.39 0.30; In 0.62 -2.23 -0.51; O -0.94 -1.47 -1.71; O -0.22 -2.14 1.40; O -2.18 0.62 1.60; Ga -1.53 -1.00 2.18; O 2.54 0.04 1.29; O 1.99 -1.40 -1.85; O 2.29 1.48 -1.49; O -0.20 1.85 -2.78; O -3.03 0.92 -1.47", "formation_energy_eV": {"r²SCAN": 2.93, "HSE06": 2.73, "DD-PBE0": 2.79, "HISS": 3.14, "HSE06, relaxed": 2.72}}], "level_(+2/0)_from_the_conduction_edge_eV": {"r²SCAN": 0.5, "HSE06": 0.25, "DD-PBE0": -0.13, "HISS": 0.01, "HSE06, relaxed": 0.24}, "methods_agree_on_its_sign": false, "notes": ["The defect was undone at 59 minima of charge +2, and gains of up to 0.48 eV were added back at 17 of all 560.", "In the search's r²SCAN a refused minimum lay 0.26 eV (22% of the long-range barrier) under the lowest site, in a film that had relaxed for good, with the gain that was then known added back. It wasn't kept, as its own or a neighbouring minimum's test found a still lower film, though it may not have taken all that gain.", "At 540 eV, 1 of the search's low minima became the same structure as another, which is counted once."], "run_times": ["rough r²SCAN relaxations of a search, in our DFT code, 88 runs (167 to 168 atoms): 45 to 1,323 s each on 4 vCPUs (AMD EPYC, Intel Xeon).", "relaxations with a learned potential, and not DFT, 2 runs (167 atoms): 84 s each on one shared H100.", "anneals by molecular dynamics, and relaxations with a learned potential, and not DFT, 2 runs (167 atoms): 326 to 404 s each on one shared H100.", "r²SCAN single points at the search's sites, with the search for lower states, in our DFT code, 7 runs (167 atoms): 14 to 94 s each on one H200.", "r²SCAN single points at the search's sites, with the search for lower states, in our DFT code (167 atoms): 18 s on one H100.", "rough r²SCAN relaxations of a search, in our DFT code, 2 runs (167 atoms): 30 to 31 s each on one H100.", "rough r²SCAN relaxations of a search, in our DFT code, 25 runs (167 atoms): 27 to 70 s each on one H200.", "r²SCAN relaxation and single point, in our DFT code, 9 runs (167 atoms): 12 to 22 s each on one H200.", "single points in HSE06, DD-PBE0, HISS, with the search for lower states, in our DFT code, 17 runs (167 atoms): 37 to 58 s each on one H200.", "HSE06 relaxation and single point, in our DFT code, 9 runs (167 to 168 atoms): 20 to 46 s each on one H200.", "HSE06 relaxation and single point, in our DFT code (167 atoms): 26 s on one H100.", "r²SCAN relaxation and single point, in our DFT code (168 atoms): 148 s on 8 vCPUs (AMD EPYC).", "single points in HSE06, DD-PBE0, HISS, with the search for lower states, in our DFT code (168 atoms): 45 s on one H100.", "single points in r²SCAN, HSE06, DD-PBE0, HISS, with the search for lower states, in our DFT code (168 atoms): 114 s on one H200.", "single points in HSE06, with the search for lower states, in our DFT code (168 atoms): 34 s on one H200.", "the whole cell's rough r²SCAN force constants, by finite differences, in our DFT code, 15 runs (167 atoms): 113 to 156 s each on one H200.", "r²SCAN saddle search and single point, in our DFT code, 8 runs (167 atoms): 13 to 18 s each on one H200.", "HSE06 saddle search and single point, in our DFT code, 8 runs (167 atoms): 26 to 38 s each on one H200.", "the molecule O₂ in each method, in our DFT code (2 atoms): 231 s on 8 vCPUs (AMD EPYC)."]}